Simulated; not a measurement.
{"formula": "TcOCl2", "space_group": "Immm", "property": "relaxed structure and formation energy", "method": {"name": "r²SCAN+rVV10", "program": "dft", "known_error": "On layered crystals in our tests, it missed measured formation enthalpies by 0.08 eV per atom and volumes by 1.9% on average. Its competing phases and elements may have used any of our builds. Put on one zero, their energies agreed within 0.13 meV per atom in nine of ten, but about one magnetic run in fifty ended in another state."}, "notes": ["The hull is built from a list of measured and predicted phases of these elements, in the same method. Most of those were relaxed by a learned potential and then loosely by DFT, which in a few left the potential's cell as it was.", "In our tests the cohesive energies of 22 transition metals missed by 0.4 eV per atom on average, and a compound carries its elements' errors in proportion.", "The density takes Tc's mass number as 98.", "The states at the Fermi level are averaged over about 0.1 eV.", "The formation energy is relative to hcp Tc, O₂ molecules and Cl₂ molecules.", "Our list of phases has no other structure of this formula, so none was compared.", "Technetium has no stable isotope, so this crystal is radioactive.", "Without a U, r²SCAN+rVV10 can turn an insulating oxide or halide with moments into a metal.", "r²SCAN+rVV10 can give a metal moments that are too large, or that the real one lacks, and can choose the wrong order."], "values": {"formation_energy_eV_per_atom": -1.218, "energy_above_hull_meV_per_atom": 76, "cohesive_energy_eV_per_atom": 4.25, "band_gap_eV": 0.0, "states_at_fermi_level_per_eV_per_atom": 0.41, "unenhanced_sommerfeld_coefficient_mJ_per_K2_per_mol_of_atoms": 0.98, "density_g_per_cm3": 4.13, "volume_Å3_per_atom": 18.56, "magnetic_order": "antiferromagnetic", "kind_of_order_is_decided_in_this_method": true, "net_moment_μB_per_formula_unit": 0.0, "dimensions_of_bonding": 2, "is_polar": false, "nearest_neighbours_Å": {"Tc–O": 1.84, "Tc–Cl": 2.41}, "neighbours": {"Tc": "2 O at 1.84 Å (180° apart) and 4 Cl at 2.41 Å [TcO₂Cl₄ octahedron]", "O": "2 Tc at 1.84 Å (180° apart)", "Cl": "2 Tc at 2.41 Å (89° apart)"}, "shortest_distances_of_other_pairs_Å": {"Tc–Tc": 3.37}, "lowest_mixture_of_other_formulas": [{"formula": "TcCl4", "space_group": "Pbca", "share_of_atoms": 0.625, "formation_energy_eV_per_atom": -1.039, "structure_is_from": "the Materials Project"}, {"formula": "TcO2", "space_group": "Pbcn", "share_of_atoms": 0.375, "formation_energy_eV_per_atom": -1.719, "structure_is_by_analogy": true}], "energy_above_that_mixture_meV_per_atom": 76}, "structure": {"cell": {"a": 3.373, "b": 3.682, "c": 11.955}, "sites": [["Tc", "2a", 0, 0, 0], ["O", "2d", 0.5, 0, 0.5], ["Cl", "4j", 0.5, 0, 0.1445]], "relaxed_in": "r²SCAN+rVV10", "before_relaxation": {"source": "a calculated one from the Alexandria database", "space_group": "Immm", "cell": {"a": 3.42, "b": 3.725, "c": 13.604}, "sites": [["Tc", "2a", 0, 0, 0], ["O", "2d", 0.5, 0, 0.5], ["Cl", "4j", 0.5, 0, 0.1276]]}}, "notes_on_the_results": {"notes": ["DFT reaches this structure both by itself and after a learned potential has taken the relaxation's first steps. No distortion of lower symmetry was looked for, except any that an order of spins or orbitals brings, so the crystal may be unstable against one.", "Through its 2 O and 4 Cl, Tc shares edges with 2 Tc, and corners with 2 Tc (Tc–O–Tc 180°).", "The strongest bonds, judged by their lengths, form layers, and the shortest contact between those is Cl–Cl at 3.55 Å.", "The relaxed crystal is itself among the listed phases, one built by analogy with a form of RuOCl₂."]}, "run_times": {"relaxation_and_ground_state": ["The learned potential PET-MAD, first guess at the structure, which DFT may not use (4 atoms): 15 s on 4 vCPUs (Intel Xeon).", "r²SCAN+rVV10 single point, 18 runs: from 3 s (4 atoms, 243 k-points, light settings) to 12 s (8 atoms, 144 k-points, spin-polarised, light settings) on 4 vCPUs (AMD EPYC), summing to 1.9 min.", "r²SCAN+rVV10 single point, 5 runs (spin-polarised, light settings): from 5 s (8 atoms, 144 k-points) to 15 s (16 atoms, 120 k-points) on 16 vCPUs, summing to 47 s.", "r²SCAN+rVV10 relaxation, 9 runs: from 9 s (8 atoms, 300 k-points, 4 steps) to 29 s (4 atoms, 3,087 k-points, spin-polarised, 7 steps) on 16 vCPUs (AMD EPYC), summing to 2.9 min.", "r²SCAN+rVV10 relaxation, 5 runs (4 atoms): from 5 s (480 k-points, 2 steps) to 12 s (160 k-points, spin-polarised, 7 steps) on 4 vCPUs (AMD EPYC), summing to 41 s.", "r²SCAN+rVV10 relaxation, 2 runs (16 atoms, spin-polarised): 3.4 min (144 k-points, 8 steps) and 8.2 min (324 k-points, 4 steps) on 32 vCPUs.", "r²SCAN+rVV10 single point, 2 runs (spin-polarised): 10 s (8 atoms, 144 k-points, light settings) and 93 s (16 atoms, 324 k-points) on 16 vCPUs (AMD EPYC).", "r²SCAN+rVV10 single point with band energies (16 atoms, 324 k-points, bands at 232 k-points, spin-polarised): 26 s on 16 vCPUs (AMD EPYC).", "Together these used 7.9 vCPU-hours."]}}